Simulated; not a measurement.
{"material": "VP on GaN(000-1)", "family": "contacts to nitride semiconductors", "design": {"semiconductor": "GaN", "face": "(000-1)", "contact": "VP"}, "name": "VP on GaN(000-1)", "semiconductor": "GaN", "semiconductor_face": "(000-1)", "contact": "VP", "contact_structure": "relaxed from COD 1539250", "contact_space_group": "P6_3/mmc", "spin": "none, so any magnetic order is left out", "terminating_element": null, "segregated_element": null, "method": "Periodic cells of alternating semiconductor and contact, each with two interfaces and its own orientation of the contact, which takes the strain. The learned potential PET-MAD chose each cell's endings and arrangement. Our DFT code then relaxed all but the semiconductor's middle in r²SCAN (PAW, 480 eV). A barrier joins r²SCAN's Fermi level to the bulk's HSE06 band edges through the electrostatic potential in that middle, with spin–orbit coupling in the valence edge. It is the named face's, and the interface energy is the mean of that face's and the opposite one's. The interface energy is against the bulk semiconductor and the strained contact, whose strain energy is the learned potential's, at the chemical potentials given, which are in the middle of any range that is left free, and against the pure element for any added atoms. That with no reservoir has each cell at the potentials that favour it least, of those that the two crystals allow. A relaxation has settled once its forces are under 0.12 eV/Å and the next step promises under 0.03 eV, or once they are under 0.35 eV/Å and two steps have gained under 0.03 eV.", "check_against_measurements": {"summary": "This method failed its comparison with measurements on such contacts. Against published electron barriers of 13 contacts on GaN and AlN, it was 1.16 eV off (root mean square), though studies of n-type and p-type layers differ by more than that among themselves. Within one study, the difference between two contacts was 1.00 eV off, which is worse than the 0.42 eV of predicting none. AlGaN₂, BN, most compounds and interface energies are unchecked. That comparison came before the search was made to favour stoichiometric faces, and a rerun of most of its cases was still worse than predicting none. The calculated gaps of GaN and AlN are 3.15 and 5.61 eV, against a measured 3.43 (Liu et al., MRS Proceedings) and 6.02 (Physical Review B 82, 075208, 2010). So these values are this method's, and aren't known to be a real contact's.", "properties": {}}, "notes": ["with one cell, the barrier is that of the arrangement found, and another search could give a different one", "on this polar face the barrier is rough, as the potential's slope in the semiconductor's middle is followed in a straight line to the face", "every interface is clean and at 0 K; the search lets the outer 3 to 4 Å of each crystal mix, which for a reactive metal can take up most or all of the contact, as that may be only 11 Å thick", "the search is short and can miss the lowest arrangement, and the barriers have no image lowering or band bending", "the k-mesh is shifted to leave out the zone's centre, so states at a band's very edge aren't sampled; a negative barrier means that the Fermi level lies in the band, and its size is rough", "VASP supplied the band edges' small steps from the k-mesh to the true extrema, and the spin–orbit shift", "in choosing the cells, any more or less N than a stoichiometric face has was priced at whichever end of the semiconductor's range of chemical potentials favours it least", "the search could add or remove outer atoms, so the element that meets the contact needn't be the one that usually ends this face"], "electron_barrier_eV": 0.42, "hole_barrier_eV": 2.74, "hse06_band_gap_eV": 3.15, "interface_energy_J_per_m2": 1.55, "interface_energy_with_no_reservoir_J_per_m2": 1.55, "values_are": "means over the cells", "cells_without_a_result": 0, "barrier_standard_error_eV": 0.27, "barrier_standard_error_is": "from the 0.27 eV by which such a contact's cells usually scatter", "chemical_potentials_against_the_elements_eV": {"Ga": -0.65, "N": -0.65, "V": -0.89, "P": -0.89}, "cells": [{"contact_face": "(0001)", "contact_strains_percent": [1.3, 1.3], "area_angstrom2": 26.4, "formula": "Ga27N27P18V18", "electron_barrier_eV": 0.42, "hole_barrier_eV": 2.74, "interface_energy_J_per_m2": 1.55, "rough_electron_barrier_at_the_opposite_face_eV": 1.25, "k_mesh": [6, 6, 1], "largest_force_eV_per_angstrom": 0.119, "relaxation_settled": true, "thickest_mixed_layer_angstrom": 0.0, "contact_atoms": 36, "contact_atoms_over_3.6_angstrom_from_the_semiconductors": 30, "structure_from_the_learned_potential": {"lattice_angstrom": [[4.783, 2.761, 0.0], [-4.783, 2.761, 0.0], [3.192, 0.011, 42.324]], "species": ["P", "P", "P", "V", "V", "V", "P", "P", "P", "Ga", "Ga", "Ga", "N", "N", "N", "Ga", "Ga", "Ga", "N", "N", "N", "Ga", "Ga", "Ga", "N", "N", "N", "Ga", "Ga", "Ga", "N", "N", "N", "Ga", "Ga", "Ga", "N", "N", "N", "Ga", "Ga", "Ga", "N", "N", "N", "Ga", "Ga", "Ga", "N", "N", "N", "Ga", "Ga", "Ga", "N", "N", "N", "Ga", "Ga", "Ga", "N", "N", "N", "V", "V", "V", "P", "P", "P", "V", "V", "V", "P", "P", "P", "V", "V", "V", "P", "P", "P", "V", "V", "V", "P", "P", "P", "V", "V", "V"], "cartesian_positions_angstrom": [[-0.002, 1.836, -16.084], [-1.596, 4.597, -16.084], [1.592, 4.597, -16.084], [-0.002, 3.677, -14.542], [-3.191, 3.677, -14.542], [3.186, 3.677, -14.542], [1.593, 2.758, -13.056], [-1.596, 2.758, -13.056], [-0.002, 5.519, -13.056], [0.001, -0.005, -10.691], [-1.594, 2.757, -10.691], [1.596, 2.757, -10.691], [1.594, 0.916, -10.052], [0.0, 3.676, -10.052], [-1.593, 0.917, -10.052], [-1.594, 0.917, -8.086], [1.594, 0.917, -8.086], [-0.0, 3.678, -8.086], [-1.594, 2.757, -7.468], [4.782, 2.758, -7.468], [1.593, 2.757, -7.468], [-1.594, 2.76, -5.504], [0.001, -0.001, -5.504], [1.594, 2.76, -5.504], [-3.188, 3.68, -4.877], [3.188, 3.68, -4.877], [-0.0, 3.68, -4.877], [-3.188, 3.682, -2.917], [3.188, 3.682, -2.917], [0.0, 3.682, -2.917], [-1.594, 2.761, -2.277], [0.0, 0.0, -2.277], [1.594, 2.761, -2.277], [-1.594, 2.761, -0.32], [0.0, 0.0, -0.32], [1.594, 2.761, -0.32], [-3.188, 3.682, 0.32], [3.188, 3.682, 0.32], [0.0, 3.682, 0.32], [-3.188, 3.682, 2.277], [3.188, 3.682, 2.277], [0.0, 3.682, 2.277], [-1.594, 2.761, 2.917], [0.0, 0.0, 2.917], [1.594, 2.761, 2.917], [-1.593, 2.764, 4.86], [0.001, 0.003, 4.86], [1.595, 2.765, 4.86], [-3.188, 3.685, 5.513], [3.189, 3.684, 5.513], [0.0, 3.684, 5.513], [-1.594, 0.925, 7.451], [0.001, 3.686, 7.451], [1.595, 0.925, 7.451], [4.783, 2.765, 8.105], [-1.594, 2.766, 8.105], [1.594, 2.765, 8.105], [1.596, 2.766, 10.041], [-1.592, 2.766, 10.041], [0.002, 0.004, 10.041], [0.001, 3.686, 10.67], [-1.593, 0.925, 10.67], [-3.187, 3.686, 10.67], [0.003, 3.686, 12.603], [-1.59, 0.923, 12.603], [-3.186, 3.684, 12.603], [0.002, 1.845, 14.041], [-3.186, 1.844, 14.041], [-1.592, 4.605, 14.041], [1.596, 0.926, 15.604], [0.002, 3.687, 15.604], [-1.593, 0.926, 15.604], [-1.592, 2.767, 17.11], [0.002, 0.006, 17.11], [1.596, 2.767, 17.11], [0.001, 3.687, 18.633], [1.596, 0.926, 18.633], [-1.593, 0.926, 18.633], [0.002, 1.846, 20.155], [-3.187, 1.846, 20.155], [-1.593, 4.607, 20.155], [0.001, 3.688, 21.682], [1.595, 0.926, 21.682], [-1.594, 0.926, 21.682], [-1.593, 2.767, 23.201], [0.001, 0.006, 23.201], [1.595, 2.767, 23.201], [0.001, 3.688, 24.729], [1.595, 0.926, 24.729], [-1.594, 0.926, 24.729]]}, "structure_relaxed_in_r2scan": {"lattice_angstrom": [[4.783, 2.761, 0.0], [-4.783, 2.761, 0.0], [3.19, 0.008, 42.389]], "species": ["P", "P", "P", "V", "V", "V", "P", "P", "P", "Ga", "Ga", "Ga", "N", "N", "N", "Ga", "Ga", "Ga", "N", "N", "N", "Ga", "Ga", "Ga", "N", "N", "N", "Ga", "Ga", "Ga", "N", "N", "N", "Ga", "Ga", "Ga", "N", "N", "N", "Ga", "Ga", "Ga", "N", "N", "N", "Ga", "Ga", "Ga", "N", "N", "N", "Ga", "Ga", "Ga", "N", "N", "N", "Ga", "Ga", "Ga", "N", "N", "N", "V", "V", "V", "P", "P", "P", "V", "V", "V", "P", "P", "P", "V", "V", "V", "P", "P", "P", "V", "V", "V", "P", "P", "P", "V", "V", "V"], "cartesian_positions_angstrom": [[0.0, 1.84, -16.122], [-1.594, 4.601, -16.122], [1.594, 4.601, -16.122], [0.0, 3.68, -14.552], [-3.188, 3.68, -14.552], [3.188, 3.68, -14.552], [1.594, 2.76, -13.066], [-1.594, 2.76, -13.066], [0.0, 5.521, -13.066], [0.0, -0.002, -10.702], [-1.594, 2.76, -10.702], [1.595, 2.76, -10.702], [1.594, 0.919, -10.05], [0.0, 3.68, -10.05], [-1.594, 0.919, -10.05], [-1.594, 0.919, -8.097], [1.594, 0.919, -8.097], [0.0, 3.681, -8.097], [-1.594, 2.76, -7.459], [4.783, 2.76, -7.459], [1.594, 2.76, -7.459], [-1.594, 2.76, -5.507], [0.0, -0.0, -5.507], [1.594, 2.761, -5.507], [-3.188, 3.681, -4.868], [3.188, 3.681, -4.868], [0.0, 3.681, -4.868], [-3.188, 3.682, -2.917], [3.188, 3.682, -2.917], [0.0, 3.682, -2.917], [-1.594, 2.761, -2.277], [0.0, 0.0, -2.277], [1.594, 2.761, -2.277], [-1.594, 2.761, -0.32], [0.0, 0.0, -0.32], [1.594, 2.761, -0.32], [-3.188, 3.682, 0.32], [3.188, 3.682, 0.32], [0.0, 3.682, 0.32], [-3.188, 3.682, 2.277], [3.188, 3.682, 2.277], [0.0, 3.682, 2.277], [-1.594, 2.761, 2.917], [0.0, 0.0, 2.917], [1.594, 2.761, 2.917], [-1.594, 2.763, 4.863], [0.001, 0.002, 4.863], [1.595, 2.763, 4.863], [-3.188, 3.684, 5.51], [3.189, 3.684, 5.51], [0.0, 3.684, 5.51], [-1.593, 0.924, 7.454], [0.001, 3.685, 7.454], [1.595, 0.924, 7.454], [4.784, 2.765, 8.099], [-1.593, 2.765, 8.099], [1.595, 2.764, 8.099], [1.596, 2.766, 10.05], [-1.593, 2.766, 10.05], [0.002, 0.005, 10.05], [0.002, 3.686, 10.663], [-1.593, 0.925, 10.663], [-3.187, 3.686, 10.663], [0.002, 3.688, 12.608], [-1.592, 0.927, 12.608], [-3.187, 3.688, 12.608], [0.002, 1.847, 14.023], [-3.186, 1.847, 14.023], [-1.592, 4.608, 14.023], [1.596, 0.926, 15.594], [0.002, 3.688, 15.594], [-1.592, 0.926, 15.594], [-1.592, 2.768, 17.099], [0.002, 0.006, 17.099], [1.596, 2.768, 17.099], [0.002, 3.689, 18.63], [1.596, 0.928, 18.63], [-1.592, 0.928, 18.63], [0.002, 1.847, 20.156], [-3.186, 1.847, 20.156], [-1.592, 4.608, 20.156], [0.002, 3.688, 21.69], [1.596, 0.927, 21.69], [-1.592, 0.927, 21.69], [-1.592, 2.768, 23.214], [0.002, 0.007, 23.214], [1.596, 2.768, 23.214], [0.002, 3.688, 24.754], [1.596, 0.926, 24.754], [-1.592, 0.926, 24.754]]}}], "run_times": ["structure search with the learned potential PET-MAD, 2 runs (90 to 195 atoms): 469 to 817 s each on 16 vCPUs (AMD EPYC).", "r²SCAN relaxation in our DFT code (90 atoms): 253 s on 16 vCPUs (Intel Xeon).", "r²SCAN single point in our DFT code (90 atoms): 619 s on 16 vCPUs (AMD EPYC)."]}